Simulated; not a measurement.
{"formula": "Sm2Ti2O5S2", "space_group": "I4/mmm", "property": "electronic permittivity and Born charges", "method": {"name": "HSE06 perturbation theory, with the ions held, on the structure from r²SCAN", "program": "our DFT code", "known_error": "In our tests of HSE06 on 19 crystals without moments, the electronic permittivity was typically 2% from the measured one, and at worst 35% too low, but no tested crystal had 4f in the core."}, "notes": ["The indices and the reflectance, at normal incidence, hold well below the gap and above the vibrations, and the polarisability is by Clausius and Mossotti's relation. A single permittivity is a mean over directions, and the single index and the reflectance follow from the mean electronic permittivity. The principal indices are listed lowest first, and the birefringence is their spread.", "Tensors have x along a and y in the plane of a and b, and a Born tensor is that of the atom at its site's listed position, with a row for each direction of the field. An element's sites are numbered in the structure's order.", "The structure's stability wasn't tested in HSE06.", "The remaining notes are on the crystal's structure and ground state.", "Sm is calculated as trivalent, with its 4f electrons held in the core, so their moment and levels are left out. Its PAW file is pslibrary's, regenerated with an added f projector that was set by agreement with VASP.", "Sm's empty 4f level may really lie below the conduction band, and narrow the gap.", "The gap in r²SCAN is typically 20 to 30% too narrow, by our tests."], "caution": "Some of these results are doubtful; see the notes after them.", "values": {"electronic_permittivity": 5.64, "refractive_index": 2.37, "principal_refractive_indices": [2.37, 2.37, 2.381], "birefringence": 0.011, "reflectance_below_the_gap": 0.166, "electronic_polarisability_Å3_per_formula_unit": 24.4, "electronic_permittivity_tensor": [[5.62, 0, 0], [0, 5.62, 0], [0, 0, 5.67]], "born_charges_e": [{"site": "Sm", "mean": 3.76, "tensor": [[3.96, 0, 0], [0, 3.96, 0], [0, 0, 3.36]]}, {"site": "Ti", "mean": 6.5, "tensor": [[6.15, 0, 0], [0, 6.15, 0], [0, 0, 7.2]]}, {"site": "O1", "mean": -3.34, "tensor": [[-0.85, 0, 0], [0, -0.85, 0], [0, 0, -8.31]]}, {"site": "O2", "mean": -3.08, "tensor": [[-2.0, 0, 0], [0, -5.19, 0], [0, 0, -2.07]]}, {"site": "S", "mean": -2.42, "tensor": [[-2.49, 0, 0], [0, -2.49, 0], [0, 0, -2.28]]}]}, "structure": {"cell": {"a": 3.816, "c": 23.136}, "sites": [["Sm", "4e", 0, 0, 0.3344], ["Ti", "4e", 0, 0, 0.0776], ["O", "2a", 0, 0, 0], ["O", "8g", 0, 0.5, 0.0972], ["S", "4e", 0, 0, 0.2038]], "relaxed_in": "r²SCAN", "starting_structure": "a measured one from the Crystallography Open Database"}, "ground_state": {"method": "r²SCAN", "program": "our DFT code", "energy_above_hull_meV_per_atom": 0, "magnetic_order_without_4f_moments": "none"}, "notes_on_the_results": {"notes": ["Where the gap without exact exchange is narrow or closed, as it is here, HSE06's electronic permittivity can be far off."]}, "run_times": {"this_property": ["Our DFT code, HSE06 single point (11 atoms, 49 k-points): 24 s on 16 vCPUs (AMD EPYC).", "Our DFT code, HSE06 DFPT permittivity and Born charges with their ground state (11 atoms, 49 k-points): 11 min on 16 vCPUs (AMD EPYC).", "Together these used 3.1 vCPU-hours."]}}